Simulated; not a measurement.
{"formula": "HfAl3", "space_group": "I4/mmm", "property": "surface energy and work function", "of": {"face": "(1 0 1)", "termination": "half a plane of Al, with Al at 0.48 Å, Al at 0.97 Å and Hf at 1.47 Å beneath it as cut"}, "method": {"name": "r²SCAN on a slab", "program": "our DFT code", "known_error": "In our r²SCAN tests, work functions were 0.2 eV too low on average and up to 0.7 (37 faces of 16 crystals), and five elements' mean surface energies within 21% of measurement; compounds' are untested."}, "notes": ["The surface stress is rough: in our test on one face of a metal, it went from 0.8 to 1.9 N/m with the mesh and the thickness.", "The cut leaves half of one plane on each side, and a face that ends in a whole plane can have very different values.", "The cut breaks 28.7 Al–Al (2.81 to 2.92 Å) and 23.0 Hf–Al (2.81 to 2.99 Å) bonds per nm², for the two new faces together.", "The slab is bare and stoichiometric. A learned potential (PET-OMat) chose its cut and starting positions, from which r²SCAN relaxed it. A reconstruction may have been missed, and no other thickness was tried.", "The values leave out spin–orbit coupling."], "caution": "The crystal's structure or ground state is in some doubt; see the notes after the results.", "structure": {"cell": {"a": 3.974, "c": 17.07}, "sites": [["Hf", "4e", 0, 0, 0.1194], ["Al", "4c", 0, 0.5, 0], ["Al", "4d", 0, 0.5, 0.25], ["Al", "4e", 0, 0, 0.3749]], "relaxed_in": "r²SCAN", "starting_structure": "a calculated one from the Materials Project", "slab": {"atoms": 48, "thickness_A": 11.6, "surface_cell": {"a": 3.97, "b": 17.53, "gamma": 90.0}}}, "values": {"surface_energy_J_per_m2": 1.87, "work_function_eV": 4.45, "tensile_surface_stress_averaged_over_directions_N_per_m": 2.0, "outer_atoms_move_out_from_slab_middle_A": {"Al": 0.02}}, "ground_state": {"method": "r²SCAN", "program": "our DFT code", "energy_above_hull_meV_per_atom": 0, "magnetic_order": "none"}, "notes_on_the_results": {"notes": ["Another cut of this face gives 1.88 J/m², as the mean of its two sides.", "Another cut of this face gives 1.84 J/m², as the mean of its two sides.", "The remaining notes are on the crystal's structure and ground state.", "Only estimates put some other structures of this formula higher, so one may still be lower. They rest partly on a stored DFT result in ABINIT's r²SCAN, shifted by a fit to the scale of our DFT code's r²SCAN, and partly on a structure that a learned potential relaxed, and DFT didn't."]}, "run_times": {"this_property": ["The learned potential PET-OMat, first guess at the structure, which DFT may not use (8 atoms): 11 s on 4 vCPUs (Intel Xeon).", "The learned potential PET-OMat, screening and relaxations of candidate slabs, 3 runs (at most 112 atoms): from 32 s (1 face) to 2.2 min (14 faces) on 16 vCPUs, summing to 3.5 min.", "Our DFT code, r²SCAN relaxation in a fixed cell, 5 runs (cell with vacuum): from 18 s (16 atoms, 100 k-points, 4 steps) to 2.7 min (48 atoms, 25 k-points, 7 steps) on 16 vCPUs (AMD EPYC), summing to 6.0 min.", "Our DFT code, r²SCAN single point, 7 runs: from 34 s (8 atoms, 1,680 k-points) to 2.0 min (48 atoms, 49 k-points, cell with vacuum) on 16 vCPUs (AMD EPYC), summing to 8.3 min.", "Our DFT code, r²SCAN single point, 3 runs: from 37 s (16 atoms, 196 k-points, cell with vacuum) to 2.5 min (8 atoms, 1,666 k-points) on 4 vCPUs (AMD EPYC), summing to 3.8 min.", "Together these used 5.0 vCPU-hours.", "These runs were for 5 cuts of its faces together."]}}